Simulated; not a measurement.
{"material": "amorphous SiO₂/largely crystalline HfO₂ with an oxide layer of 50% Nb and 50% Tl", "family": "dipole layers between amorphous silica and largely crystalline hafnia", "design": {"dopant": "Nb", "codopant": "Tl", "share": 50}, "added_cations_1e14_per_cm2": {"Nb": 3.63, "Tl": 3.63}, "method": "Learned potentials made this structure. NEP89 quenched the two films, and PET-MAD relaxed them, and then, with every mass set to 25 u, melted the middle of the stack at 5000 K, held it at 3200 K for 4.5 ps, cooled it to 1400 K in 9 ps and then to 100 K, and relaxed it. r²SCAN at 500 eV (PAW, Γ point, dipole correction) then relaxed it for up to 12 steps, towards 0.12 eV/Å. Atoms tagged 0 stayed where the potentials put them, and those tagged 2 moved as one body. The undoped stacks' and crystalline oxides' values were calculated beforehand in the DFT code, with the same PAW files. A threshold shift is the vacuum step of a blank, which is the same stack with a layer of HfO₂, less this stack's.", "check_against_measurements": "This method missed its check: for six elements, differences between mean shifts were 0.32 V off, where 0.25 was allowed and predicting no change gives 0.44. That supports a large change's direction, and not its size. The other quantities are unchecked. No measured shift was compared for Nb. No measured shift was compared for Tl.", "limits": "There is no silicon channel, gate metal or fixed charge, and the layer was put at the interface by hand. The potentials have no explicit long-range electrostatics. PET-MAD's energies favour large dipoles more than r²SCAN's do, so it probably exaggerates differences between layers. The slab's free faces can set its gap. The melt's height is fixed by an assumed volume for each oxide, which the added thickness mostly repeats.", "note": "This is one small glass. Its step scatters from glass to glass by 0.6 to 1.2 V, depending on the layer, so only the mean of many is a prediction. A state's shares are as the DFT code divides it among the atoms, and another division would give other shares.", "zero_of_the_shifts": "The blank only adds HfO₂ to HfO₂, which should shift nothing, yet its vacuum step lies 0.26 ± 0.05 V from that of the stack with no layer, for an unknown cause. So the zero of these shifts is unsure by about that much, and those from the blank were mostly more negative than the measured ones.", "threshold_shift_of_all_cells_V": {"mean": -0.577, "standard_error": 0.077, "cells": 125, "mean_from_the_stack_with_no_layer": -0.313}, "r2SCAN": {"vacuum_step_hafnia_less_silica_eV": -0.463, "slab_gap_eV": 3.063, "highest_filled_state_shares": {"O": 0.68, "Si": 0.0, "Hf": 0.03, "Tl": 0.28, "Nb": 0.01}, "lowest_empty_state_shares": {"O": 0.32, "Si": 0.01, "Hf": 0.01, "Tl": 0.01, "Nb": 0.65}, "threshold_shift_V": -1.057, "largest_force_left_eV_per_angstrom": 0.104, "dopants": {"Nb": {"effective_coordination_number": 4.54, "oxygen_bond_angstrom": 1.921, "share_of_its_oxygens_on_Si": 0.13, "share_of_its_oxygens_on_Hf": 0.53}, "Tl": {"effective_coordination_number": 3.99, "oxygen_bond_angstrom": 2.663, "share_of_its_oxygens_on_Si": 0.0, "share_of_its_oxygens_on_Hf": 0.73}}, "Si_O_Si_bridges": 47, "oxygens_on_one_Si": 2, "O_O_bonds": 0}, "structure_from_the_learned_potentials": {"cell_angstrom": [10.5, 10.5, 30.0], "elements": "O Si O Si O O O Si O O Si Si O O Si Si O Si O Si O O O O O O Si O O Si Si O Si O O O O O O O O O Si O Si Si Si Si O O O O O O O O Si Si O O O O Si Si O O Si O O O O Si O O Hf O Hf O O O O O O O Hf Hf O Hf O O O O O O O O O O O Hf O Hf O O O Hf Hf O Hf O Hf O O O O Hf O O O O O Hf Hf Hf O Hf O Hf O O O O O Hf Hf O Hf Hf Hf O Hf O Hf O Tl O Nb O Tl O Nb O O Tl Nb Nb O O O O O O O Tl", "tags": "10011010111001110001011000111001110010000001100101111000100010110011111012112111111111122212211122222221211122212221212122211111222121122221112211111111111111111111", "positions_angstrom": [[6.166, 1.227, 12.542], [8.084, 5.656, 6.872], [2.458, 1.23, 8.068], [0.54, 1.752, 12.432], [4.071, 6.1, 10.191], [4.621, 7.228, 5.777], [2.507, 3.099, 10.109], [8.967, 0.831, 7.456], [3.988, 7.304, 12.503], [5.749, 8.07, 10.652], [2.928, 3.414, 11.636], [7.81, 8.662, 7.073], [7.625, 8.585, 8.706], [6.477, 6.552, 12.707], [3.123, 6.382, 11.48], [6.569, 9.155, 9.788], [8.011, 5.58, 8.5], [2.859, 3.557, 6.039], [8.404, 7.239, 6.545], [8.077, 6.502, 12.409], [5.014, 1.647, 7.514], [8.309, 6.723, 10.822], [9.692, 2.628, 12.184], [6.356, 9.006, 6.441], [0.539, 3.223, 8.236], [4.599, 8.04, 8.24], [5.928, 2.486, 11.537], [9.308, 4.376, 10.381], [8.736, 7.733, 13.164], [5.016, 5.669, 6.191], [3.93, 6.607, 8.666], [7.341, 10.047, 10.908], [1.232, 7.391, 9.487], [2.723, 4.956, 12.096], [9.648, 1.973, 6.507], [4.716, 5.544, 7.769], [0.729, 0.841, 11.038], [10.43, 6.488, 9.224], [6.643, 5.344, 6.107], [5.637, 10.237, 9.03], [2.336, 6.854, 8.424], [2.965, 3.714, 7.65], [6.07, 1.26, 8.661], [7.177, 3.471, 11.762], [5.514, 7.774, 12.236], [10.417, 3.417, 6.718], [4.815, 8.59, 6.711], [9.489, 9.149, 12.919], [9.85, 0.458, 8.75], [9.906, 9.295, 11.338], [8.338, 10.285, 13.258], [1.945, 2.555, 12.561], [1.79, 7.153, 11.003], [3.967, 4.629, 5.444], [7.546, 1.38, 8.014], [0.984, 8.976, 9.316], [6.934, 10.314, 12.458], [3.644, 0.997, 6.926], [3.87, 9.921, 6.496], [9.304, 4.615, 6.487], [4.491, 3.096, 11.937], [1.226, 3.705, 5.735], [9.041, 5.817, 9.701], [8.755, 3.846, 11.803], [8.76, 9.914, 6.668], [3.258, 1.998, 5.679], [0.077, 10.168, 10.067], [5.91, 9.159, 12.993], [5.906, 2.164, 9.967], [8.748, 5.1, 12.85], [0.307, 1.193, 13.926], [2.073, 2.758, 8.602], [3.306, 4.972, 18.831], [3.252, 9.107, 22.734], [8.477, 3.648, 19.018], [8.481, 7.73, 20.875], [1.499, 7.993, 23.02], [1.558, 7.719, 20.858], [3.354, 10.194, 18.835], [5.004, 2.452, 20.809], [1.191, 1.771, 16.745], [8.461, 5.127, 20.589], [5.02, 10.413, 20.755], [5.051, 5.192, 20.548], [3.281, 1.104, 20.428], [3.227, 6.33, 20.377], [3.295, 7.711, 18.902], [10.25, 0.08, 24.123], [8.499, 4.178, 24.549], [4.998, 4.177, 24.556], [6.751, 7.66, 18.975], [8.501, 1.372, 24.498], [1.502, 9.432, 24.547], [4.986, 7.713, 20.894], [1.148, 4.505, 17.264], [1.327, 5.199, 20.34], [10.249, 9.108, 22.733], [8.498, 9.43, 24.549], [4.999, 6.62, 24.499], [3.251, 5.327, 24.125], [10.247, 1.33, 22.538], [3.252, 0.077, 24.125], [1.496, 6.621, 24.492], [1.518, 10.465, 20.604], [1.496, 1.373, 24.495], [10.262, 1.142, 20.427], [10.149, 6.338, 20.375], [3.283, 2.405, 18.838], [6.75, 0.078, 24.125], [3.252, 3.858, 22.734], [8.498, 2.742, 23.023], [8.471, 10.47, 20.686], [6.746, 3.858, 22.735], [3.251, 1.331, 22.543], [5.0, 9.428, 24.552], [1.664, 3.661, 19.035], [6.744, 6.581, 22.543], [10.371, 3.735, 14.982], [6.747, 9.109, 22.733], [1.615, 2.467, 20.876], [10.249, 6.58, 22.539], [8.498, 7.993, 23.023], [6.748, 5.326, 24.127], [1.51, 9.029, 19.158], [6.764, 2.463, 18.854], [8.556, 9.039, 19.246], [5.772, 6.971, 16.41], [4.977, 9.019, 19.334], [1.502, 4.179, 24.549], [3.251, 6.581, 22.541], [5.003, 1.371, 24.501], [10.306, 2.731, 19.145], [8.501, 6.619, 24.493], [4.996, 3.743, 18.901], [6.734, 6.25, 20.481], [10.251, 3.856, 22.734], [5.0, 7.99, 23.024], [1.501, 2.742, 23.021], [10.25, 5.327, 24.122], [10.283, 7.79, 19.037], [6.739, 1.127, 20.43], [4.894, 3.635, 16.947], [4.999, 2.74, 23.025], [6.748, 1.332, 22.541], [3.232, 6.036, 16.419], [10.467, 6.749, 15.8], [10.063, 4.98, 16.35], [8.085, 5.46, 15.98], [3.581, 1.471, 16.351], [6.707, 10.168, 18.82], [10.243, 1.86, 15.755], [10.196, 10.269, 18.887], [9.435, 5.352, 18.297], [6.086, 4.138, 14.939], [10.197, 8.722, 16.018], [7.269, 6.594, 17.226], [1.187, 8.976, 16.982], [9.455, 0.086, 16.057], [0.07, 9.054, 14.131], [8.503, 8.228, 17.074], [8.983, 2.924, 16.927], [6.759, 5.107, 18.559], [8.438, 2.47, 20.838], [6.949, 0.958, 16.601]]}, "structure_after_r2SCAN": {"cell_angstrom": [10.5, 10.5, 30.0], "elements": "O Si O Si O O O Si O O Si Si O O Si Si O Si O Si O O O O O O Si O O Si Si O Si O O O O O O O O O Si O Si Si Si Si O O O O O O O O Si Si O O O O Si Si O O Si O O O O Si O O Hf O Hf O O O O O O O Hf Hf O Hf O O O O O O O O O O O Hf O Hf O O O Hf Hf O Hf O Hf O O O O Hf O O O O O Hf Hf Hf O Hf O Hf O O O O O Hf Hf O Hf Hf Hf O Hf O Hf O Tl O Nb O Tl O Nb O O Tl Nb Nb O O O O O O O Tl", "tags": "10011010111001110001011000111001110010000001100101111000100010110011111012112111111111122212211122222221211122212221212122211111222121122221112211111111111111111111", "positions_angstrom": [[6.182, 1.201, 12.541], [8.084, 5.656, 6.872], [2.458, 1.23, 8.068], [0.668, 1.699, 12.319], [4.076, 6.102, 10.187], [4.621, 7.228, 5.777], [2.544, 3.128, 10.089], [8.967, 0.831, 7.456], [4.011, 7.304, 12.498], [5.758, 8.069, 10.649], [3.004, 3.42, 11.614], [7.81, 8.662, 7.073], [7.625, 8.585, 8.706], [6.498, 6.509, 12.67], [3.135, 6.384, 11.482], [6.574, 9.159, 9.792], [8.011, 5.58, 8.5], [2.859, 3.557, 6.039], [8.404, 7.239, 6.545], [8.101, 6.478, 12.388], [5.014, 1.647, 7.514], [8.32, 6.71, 10.802], [9.844, 2.622, 12.124], [6.356, 9.006, 6.441], [0.539, 3.223, 8.236], [4.599, 8.04, 8.24], [5.995, 2.469, 11.533], [9.349, 4.353, 10.335], [8.708, 7.754, 13.108], [5.016, 5.669, 6.191], [3.93, 6.607, 8.666], [7.352, 10.046, 10.908], [1.233, 7.391, 9.488], [2.747, 4.948, 12.09], [9.648, 1.973, 6.507], [4.716, 5.544, 7.769], [0.841, 0.843, 10.906], [10.43, 6.488, 9.224], [6.643, 5.344, 6.107], [5.637, 10.237, 9.03], [2.336, 6.854, 8.424], [2.965, 3.714, 7.65], [6.07, 1.26, 8.661], [7.296, 3.38, 11.747], [5.546, 7.752, 12.233], [10.417, 3.417, 6.718], [4.815, 8.59, 6.711], [9.54, 9.133, 12.856], [9.85, 0.458, 8.75], [9.9, 9.34, 11.276], [8.395, 10.273, 13.246], [2.075, 2.483, 12.513], [1.798, 7.149, 11.0], [3.967, 4.629, 5.444], [7.546, 1.38, 8.014], [0.984, 8.976, 9.316], [6.974, 10.292, 12.468], [3.644, 0.997, 6.926], [3.87, 9.921, 6.496], [9.304, 4.615, 6.487], [4.577, 3.145, 11.895], [1.226, 3.705, 5.735], [9.052, 5.803, 9.694], [8.856, 3.812, 11.774], [8.76, 9.914, 6.668], [3.258, 1.998, 5.679], [0.099, 10.175, 10.026], [5.96, 9.127, 13.003], [5.924, 2.159, 9.964], [8.826, 5.088, 12.794], [0.44, 0.944, 13.708], [2.073, 2.758, 8.602], [3.699, 4.489, 18.372], [3.613, 8.639, 22.327], [8.81, 3.252, 18.672], [8.854, 7.28, 20.465], [1.86, 7.525, 22.612], [1.905, 7.242, 20.453], [3.709, 9.737, 18.452], [5.359, 1.992, 20.393], [1.573, 1.691, 16.552], [8.803, 4.685, 20.221], [5.371, 9.951, 20.379], [5.389, 4.723, 20.171], [3.626, 0.649, 20.039], [3.568, 5.828, 19.956], [3.638, 7.238, 18.497], [10.611, -0.388, 23.715], [8.86, 3.709, 24.141], [5.359, 3.709, 24.149], [7.112, 7.234, 18.613], [8.862, 0.903, 24.09], [1.863, 8.963, 24.139], [5.34, 7.244, 20.483], [1.458, 4.353, 16.936], [1.678, 4.745, 19.846], [10.61, 8.639, 22.326], [8.86, 8.961, 24.141], [5.36, 6.152, 24.092], [3.612, 4.859, 23.717], [10.608, 0.862, 22.131], [3.613, -0.392, 23.718], [1.858, 6.153, 24.084], [1.877, 10.012, 20.24], [1.857, 0.905, 24.088], [10.625, 0.731, 20.033], [10.51, 5.901, 19.951], [3.64, 1.924, 18.439], [7.111, -0.39, 23.718], [3.613, 3.389, 22.326], [8.859, 2.274, 22.615], [8.835, 10.031, 20.308], [7.107, 3.39, 22.328], [3.612, 0.862, 22.135], [5.361, 8.96, 24.145], [2.022, 3.186, 18.511], [7.105, 6.113, 22.136], [10.717, 3.454, 14.714], [7.108, 8.641, 22.325], [1.971, 2.02, 20.442], [10.61, 6.111, 22.131], [8.859, 7.524, 22.615], [7.109, 4.858, 23.719], [1.867, 8.589, 18.807], [7.16, 2.026, 18.509], [8.908, 8.616, 18.878], [6.035, 6.588, 16.093], [5.34, 8.579, 18.957], [1.864, 3.711, 24.141], [3.612, 6.112, 22.134], [5.364, 0.903, 24.094], [10.632, 2.349, 18.77], [8.862, 6.15, 24.085], [5.34, 3.234, 18.526], [7.061, 5.792, 20.093], [10.612, 3.387, 22.326], [5.361, 7.522, 22.616], [1.862, 2.273, 22.614], [10.612, 4.859, 23.714], [10.653, 7.372, 18.61], [7.104, 0.663, 20.046], [5.37, 2.852, 16.601], [5.36, 2.272, 22.618], [7.109, 0.864, 22.134], [3.335, 6.088, 16.125], [10.81, 6.495, 15.401], [10.379, 4.771, 16.001], [8.388, 5.128, 15.612], [3.818, 0.753, 16.042], [7.054, 9.732, 18.448], [10.567, 1.622, 15.579], [10.565, 9.845, 18.52], [9.697, 5.024, 17.925], [5.963, 4.035, 14.688], [10.52, 8.461, 15.785], [7.564, 6.216, 16.868], [1.615, 8.626, 16.624], [9.892, -0.174, 15.915], [0.246, 8.865, 13.901], [8.817, 7.88, 16.716], [9.249, 2.606, 16.603], [7.06, 4.681, 18.157], [8.807, 2.018, 20.458], [7.172, 0.773, 16.226]]}, "run_times": ["melt and quench of 2 cells with the learned potential PET-MAD, 64 runs (164 atoms): 2,164 to 11,485 s each on 4 vCPUs (AMD EPYC, Intel Xeon).", "r²SCAN relaxation, 126 runs (164 atoms): 118 to 1,470 s each on 16 vCPUs (AMD EPYC, Intel Xeon).", "HSE06 single point, 4 runs (164 atoms): 446 to 1,003 s each on 16 vCPUs (AMD EPYC, Intel Xeon)."]}